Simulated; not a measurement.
{"formula": "SrWO4", "space_group": "P4/nbm", "property": "point defect", "of": {"defect": "O vacancy"}, "method": {"name": "DD-RSH-CAM supercell at one k-point, with the atoms held where r²SCAN left them after a search in PBEsol, and corrected for its size", "program": "VASP 6.6.1, with our DFT code for the band gap and the permittivities, and pydefect 0.10.1 for the correction", "known_error": "Seven anion vacancies' levels were 0.2 eV from measured ones on average."}, "notes": ["Charges from +2 to −2 were calculated, in a supercell of 48 atoms whose images lie 9.7 Å apart. There, at one mean-value k-point, away from Γ, VASP relaxed nine defect structures with PBEsol, and then, with r²SCAN, the best at each charge that the defect held. A relaxation stops, often at its first step in the second functional, once it is predicted to gain under 4 meV more in the first or 8 meV in the second, and that gain is counted. One that runs out of steps may have up to 50 meV left. The size correction (after Kumagai and Oba) uses a static permittivity of 8.8 to 9.4 by axis.", "Only the nearest neighbours are listed, so longer bonds may be left out.", "The remaining notes are on the crystal's structure and ground state.", "In a wide-gap oxide of Ti, V, Nb, Ta, Mo or W, the gap in r²SCAN is typically 0 to 15% below the measured edge of absorption, by our tests."], "caution": "Some of these results are doubtful; see the notes after them.", "values": {"host_band_gap_eV": 7.12, "stable_charges": [2, 1, 0, -1], "transition_levels": [{"charges": "+2/+1", "above_valence_band_eV": 3.98, "below_conduction_band_eV": 3.14}, {"charges": "+1/0", "above_valence_band_eV": 4.65, "below_conduction_band_eV": 2.48}, {"charges": "0/-1", "above_valence_band_eV": 6.4, "below_conduction_band_eV": 0.73}]}, "structure": {"origin_choice": 2, "cell": {"a": 5.864, "c": 5.079}, "sites": [["Sr", "2a", 0.25, 0.25, 0], ["W", "2d", 0.75, 0.25, 0.5], ["O", "8m", 0.0825, 0.9175, 0.2777]], "relaxed_in": "r²SCAN", "starting_structure": "a guess, made by putting other elements into another crystal's structure, and relaxing or resizing it with learned potentials"}, "ground_state": {"method": "r²SCAN", "program": "our DFT code", "energy_above_hull_meV_per_atom": 46, "magnetic_order": "none"}, "notes_on_the_results": {"notes": ["VASP then ran DD-RSH-CAM on four of the defect's structures and on the perfect cell, with the atoms held. Those are the states that were stable in r²SCAN or might become so, and the hybrid hasn't tested any other charge. The valence-band top is the perfect cell's highest level, moved by r²SCAN's step from its k-point to the true top, and the gap of 7.1 eV is DD-RSH-CAM's by our DFT code. These values leave out spin–orbit coupling, which narrows the ground state's gap by 0.03 eV. DD-RSH-CAM's share of exact exchange falls from 100% at short range to 29% at long range, which is the inverse of the crystal's electronic permittivity, and is half way between at 0.3 Å. Where a band edge is made of d levels whose shell isn't full, DD-RSH-CAM's gap can be far too wide: by 1 to 3 eV in the monoxides from MnO to NiO (Liu et al., 2020, J. Phys.: Condens. Matter 32, 015502). In our tests it is 0.7 eV too wide in TiO₂, whose shell is empty, and in LiCoO₂, whose cobalt has no moment, it is 6.5 eV where HSE06 gives 4.2.", "As the Fermi level rises through the gap, the defect's charge goes from +2 to +1, then 0, then −1. (+2/+1) lies 3.98 eV above the valence-band top and 3.14 eV below the conduction-band bottom. (+1/0) lies 4.65 eV above the valence-band top and 2.48 eV below the conduction-band bottom. (0/−1) lies 6.40 eV above the valence-band top and 0.73 eV below the conduction-band bottom.", "Counting from the valence-band top, the study from r²SCAN's energies, in HSE06's gap of 5.3 eV, has (+2/+1) at 2.83 eV; (+1/0) at 3.56 eV; (0/−1) at 5.19 eV. That puts (+2/+1) 2.50 eV, (+1/0) 1.77 eV and (0/−1) 0.15 eV below HSE06's conduction-band bottom.", "At a charge of +2, one O atom nearby moves 1.2 Å, to lie between two empty sites, and then has 2 W at 1.92 Å, while one other O atom moves 0.6 Å towards the site. At a charge of +1, with one unpaired electron and 81% of the atoms' spin on one W, its nearest W (at first 1.79 Å away) moves by under 0.05 Å on average. At a charge of 0, its nearest W (at first 1.79 Å away) moves about 0.1 Å outwards. At a charge of −1, with one unpaired electron and 83% of the atoms' spin on one W, its nearest W (at first 1.79 Å away) moves about 0.1 Å outwards.", "At a charge of −1, DD-RSH-CAM leaves a force of 1.2 eV/Å, net of any in the perfect cell, on an atom, so that state might gain up to some tenths of an eV by relaxing.", "In the study in r²SCAN, the last electron at a charge of −1 is bound hardly more deeply, if at all, than one that traps itself in the perfect crystal, which gains 0.61 eV with its self-interaction avoided. So it may belong or pass to the host, and that charge may not be stable.", "The remaining notes are on the crystal's structure and ground state.", "The crystal's relaxation began in space group P2/c with 12 atoms in the primitive cell, and ended within 0.03 Å of the higher symmetry of space group P4/nbm.", "The crystal lies 46 meV per atom above another structure of this formula, one from the Materials Project in space group I4_1/a."]}, "run_times": {"this_property": ["Our DFT code, r²SCAN DFPT permittivity and Born charges with their ground state (12 atoms, 48 k-points, further k-points of its own for the field's response): 16 s on 4 vCPUs (AMD EPYC).", "Our DFT code, RPA@r²SCAN dielectric matrix at one q-point with its ground state (12 atoms, 2 k-points, 729 empty bands, 150 eV screening cutoff): 11 s on 16 vCPUs (AMD EPYC).", "Our DFT code, DD-RSH-CAM single point (12 atoms, 36 k-points): 22 s on 16 vCPUs (AMD EPYC).", "Our DFT code, DD-RSH-CAM's screened stand-in single point with band energies (12 atoms, 36 k-points, bands at 1 k-point): 24 s on 16 vCPUs (AMD EPYC).", "Our DFT code, r²SCAN single point (12 atoms, 48 k-points): 6 s on 4 vCPUs (AMD EPYC).", "Our DFT code, HSE06 single point with band energies (12 atoms, 36 k-points, bands at 1 k-point): 20 s on 16 vCPUs (AMD EPYC).", "Our DFT code, r²SCAN single point with band energies (12 atoms, 108 k-points, bands at 4 k-points): 7 s on 4 vCPUs (AMD EPYC).", "Our DFT code, r²SCAN DFPT Γ-point phonons, permittivity and Born charges with their ground state (12 atoms, 48 k-points, further k-points of its own for the field's response): 15 s on 16 vCPUs (AMD EPYC).", "pydefect, finite-size charge corrections, 13 runs: 2 to 3 s each on 4 vCPUs (AMD EPYC), summing to 35 s.", "Its runs, timed or not, include those on the perfect crystal, and the semilocal search for the defect's structures."]}}